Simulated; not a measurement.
{"formula": "Ti5FeIr4", "space_group": "P4/mmm", "property": "magnetocrystalline anisotropy and orbital moments", "method": {"name": "r²SCAN with spin–orbit coupling, in the projected form, by second variation, summed by tetrahedra", "program": "dft", "known_error": "On 20 ferromagnetic metals in our tests, given their measured structures and orders, it had the measured easy direction for 16 and the anisotropy constant within a factor of two for 10, but another order can reverse its sign. r²SCAN has no unique form for spins that can tilt. On 60 random magnets with small cells, in the DFT code but with smearing, older PAW data and coarser k-meshes, the spin–orbit part in its multicollinear form, which we trust less, differed from the projected form's by a median of 21%, and had the other sign for 6. In the projected form, second variation came within 10% of self-consistent runs for 56 of the 58 of those that had both."}, "notes": ["With so heavy an element, second variation can be a third off a self-consistent result.", "The anisotropy is for 0 K, and includes the dipolar energy. We haven't tested the orbital moments against measurements.", "An element's sites are numbered as they come in the structure.", "The remaining notes are on the crystal's structure and ground state.", "r²SCAN puts the magnetic metals Cr, Fe and Co too low in energy beside many of their compounds, so one that has been made can seem unstable, most of all where that element is among its competing phases.", "r²SCAN can give a metal moments that are too large, or that the real one lacks, and can choose the wrong order."], "structure": {"cell": {"a": 2.961, "c": 16.594}, "sites": [["Ti", "1a", 0, 0, 0], ["Ti", "2g", 0, 0, 0.2072], ["Ti", "2g", 0, 0, 0.4109], ["Fe", "1d", 0.5, 0.5, 0.5], ["Ir", "2h", 0.5, 0.5, 0.1062], ["Ir", "2h", 0.5, 0.5, 0.3094]], "relaxed_in": "r²SCAN", "starting_structure": "a calculated one from the Alexandria database"}, "values": {"anisotropy_constant_MJ_per_m3": 0.45, "anisotropy_energy_meV_per_magnetic_atom": 0.41, "easy_axis": "c", "direction_is_clear_of_the_k_point_error": true, "orbital_moments_μB": {"spins along c": {"Ti1": -0.004, "Ti3": -0.008, "Fe": 0.028, "Ir1": 0.004, "Ir2": 0.009}, "spins along a": {"Ti1": 0.002, "Ti3": -0.011, "Fe": 0.026, "Ir1": 0.014, "Ir2": 0.018}}}, "ground_state": {"method": "r²SCAN", "program": "dft", "energy_above_hull_meV_per_atom": 38, "magnetic_order": "ferromagnetic"}, "notes_on_the_results": {"notes": ["Spin–orbit coupling is added to the collinear state by second variation. In r²SCAN the spin moments within atomic spheres are Ti3 −0.41, Fe 1.71, Ir1 −0.05, Ir2 0.08 μB. The magnetic atoms are taken to be those of Fe.", "The easy axis is c. Spins at right angles to it, along a, cost 0.41 meV per magnetic atom more, so K = 0.45 MJ/m³, to within about 0.04 from the k-points and how they are summed.", "In meV per magnetic atom, the energy along a less that along c is made of +0.45 from spin–orbit coupling in second variation with smearing, −0.02 from removing the smearing and −0.02 from the dipolar fields between the atoms (without a sample's shape). Half the change in each element's spin–orbit energy is Ti −0.02, Fe −0.01, Ir +0.40. That splits what two elements cause together equally between them, and would add up to the first part if second order were exact.", "Orbital moments are means over a site's atoms, projected on orthogonalised (Löwdin) atomic orbitals, in second variation, and positive where parallel to the atom's spin.", "The dipolar part is summed over the spin density of the run without spin–orbit coupling. It leaves out each atom's field on itself, taking an atom to be all the points that lie nearest to it.", "In its projected form, r²SCAN sees the spin density only along the direction that is being tested, so a tilt of the spins away from that direction has no exchange field.", "The finest k-mesh has 4,056 points. The directions' energies are summed on it by tetrahedra, which have no smearing but converge more slowly with the k-mesh. The density, the spin and orbital moments and the elements' shares have a Gaussian smearing of 0.1 eV. The PAW data and the cutoff, of 627 eV, are the defaults of the DFT code."]}, "run_times": {"this_property": ["r²SCAN single point (10 atoms, 507 k-points, spin-polarised): 82 s on 4 vCPUs (Intel Xeon).", "NumPy and SciPy, dipolar sum over the spin density: 12 s on 4 vCPUs (Intel Xeon).", "r²SCAN single point with force-theorem magnetic anisotropy, continued from the converged state (10 atoms, 507 k-points, 4,056-point k-mesh for the non-self-consistent bands, spin-polarised): 13 min on 4 vCPUs (Intel Xeon).", "Together these used 58 vCPU-minutes."]}}